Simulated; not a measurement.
{"formula": "Bi25FeO39", "space_group": "R3", "property": "refractive index and optical absorption", "method": {"name": "r²SCAN+U by independent particles, moved to HSE06's gap, without excitons, local fields, phonons or spin–orbit coupling", "program": "dft", "known_error": "We have no test on magnets, and in our tests on 54 other crystals with direct gaps over 1.2 eV, it missed the refractive index measured below the gap by 3% on average."}, "notes": ["In a magnet one shift for all transitions is crude, and those within an ion's own shell, which colour many such crystals, are missing. If p, d or f levels of Bi form a band edge, spin–orbit coupling mixes them, which can brighten a weak or forbidden transition, though not one that parity forbids.", "Spin–orbit coupling, which is left out, narrows the band gap by an estimated 0.25 eV, and may move the onsets by as much.", "The onsets share the error of HSE06's gap. In our tests on 44 magnetic insulators of 3d metals, HSE06 missed the measured gap, mostly an edge of absorption, by 0.7 eV on average, and was usually too wide.", "Coordinates of k are in the reciprocal axes of the conventional cell.", "The remaining notes are on the crystal's structure and ground state.", "In our tests on oxides, the gap in r²SCAN with a U missed measured ones by 0.5 eV on average, and was about as often too wide as too narrow.", "With spin–orbit coupling a gap in r²SCAN+U is usually too narrow, so it needn't be nearer the real one than the gap without.", "r²SCAN+U can choose the wrong magnetic order, or give one to a crystal that really has none."], "caution": "The crystal's structure or ground state is in some doubt; see the notes after the results.", "structure": {"cell": {"a": 14.561, "c": 17.54}, "sites": [["Bi", "3a", 0, 0, 0], ["Bi", "9b", 0.0084, 0.8551, 0.1896], ["Bi", "9b", 0.0155, 0.8599, 0.6834], ["Bi", "9b", 0.038, 0.7694, 0.4642], ["Bi", "9b", 0.0394, 0.768, 0.9648], ["Bi", "9b", 0.1174, 0.3996, 0.7286], ["Bi", "9b", 0.1194, 0.3915, 0.2329], ["Bi", "9b", 0.1655, 0.4795, 0.5186], ["Bi", "9b", 0.1743, 0.0192, 0.3621], ["Fe", "3a", 0, 0, 0.5227], ["O", "3a", 0, 0, 0.215], ["O", "3a", 0, 0, 0.4151], ["O", "3a", 0, 0, 0.7155], ["O", "9b", 0.007, 0.3867, 0.1555], ["O", "9b", 0.0384, 0.6926, 0.7293], ["O", "9b", 0.0409, 0.6936, 0.2299], ["O", "9b", 0.0482, 0.2172, 0.7246], ["O", "9b", 0.0494, 0.3319, 0.9863], ["O", "9b", 0.0491, 0.2131, 0.2226], ["O", "9b", 0.0657, 0.1417, 0.06], ["O", "9b", 0.0576, 0.1389, 0.5645], ["O", "9b", 0.174, 0.7078, 0.9776], ["O", "9b", 0.1744, 0.7141, 0.4743], ["O", "9b", 0.2049, 0.4099, 0.1251], ["O", "9b", 0.2095, 0.7895, 0.6258]], "relaxed_in": "r²SCAN+U (U = 2.5 eV on Fe)", "starting_structure": "a calculated one from the Materials Project"}, "values": {"refractive_index_at_long_wavelengths": 2.36, "electronic_permittivity": 5.59, "refractive_index_at_589_nm": 2.48, "refractive_index_at_589_nm_by_polarisation": {"across c": 2.47, "along c": 2.48}, "birefringence_at_long_wavelengths": 0.005, "birefringence_at_589_nm": 0.007, "abbe_number": 16, "onset_of_direct_absorption_at_1_per_μm_eV": 3.65, "onset_above_band_gap_eV": 0.33, "onset_of_direct_absorption_at_10_per_μm_eV": 3.95, "direct_absorption_at_589_nm_per_μm": 0, "efficiency_of_an_ideal_solar_cell_0.5_μm_thick_by_direct_absorption_percent": 0.9}, "ground_state": {"method": "r²SCAN+U", "program": "dft", "energy_above_hull_meV_per_atom": 7, "magnetic_order": "ferromagnetic", "kind_of_order_is_decided_in_this_method": false}, "notes_on_the_results": {"notes": ["Every transition is moved up by 0.63 eV, which makes the least direct gap 3.32 eV, as in HSE06. That is also its band gap. The calculated cell is nearly 2 copies of a smaller one, whose bands it folds together, so the least direct gap here may be an indirect gap of that smaller cell.", "The transition across r²SCAN+U's least direct gap, at a point near k = (0, 0, 0.08) in this cell's folded zone, is weak: its Kane energy 2|p|²/m is 0.02 eV, as a mean over polarisations (0.02 across c and 0.00 along c). That is summed over the 2 transitions within about 0.03 eV of the lowest. The first transition at that point whose mean Kane energy is 1 eV or more lies 0.72 eV higher.", "Direct absorption that is under 1 per μm, but can still matter in a thick piece, begins at the least direct gap of 3.32 eV.", "The polarisations' onsets lie close together: their spread, from where one reaches 1 per μm to where all do, is 0.02 eV.", "Up to 10 eV, the mean ε₂, smoothed by 0.1 eV, has a peak of 8.3 at 5.8 eV.", "The remaining notes are on the crystal's structure and ground state.", "The magnetic order is undecided, since the lowest states are too close to rank with confidence. The spins lie 10.2 Å or more apart and hardly couple, so they would be paramagnetic at all but the lowest temperatures.", "The ground state's band edges weren't searched for again with spin–orbit coupling, so its gap with that may be too wide."]}, "run_times": {"this_property": ["HSE06 single point with band energies (65 atoms, 4 k-points, bands at 1 k-point, spin-polarised): 67 s on 32 vCPUs (AMD EPYC).", "r²SCAN+U single point with independent-particle optics (65 atoms, 54 k-points, 536 bands, k·p interpolation between the k-points, spin-polarised): 7.9 min on 16 vCPUs (AMD EPYC).", "r²SCAN+U single point with independent-particle optics (65 atoms, 54 k-points, 1 k-point for the optics, 112 empty bands, spin-polarised): 8.3 min on 16 vCPUs (AMD EPYC).", "Together these used 4.9 vCPU-hours."]}}